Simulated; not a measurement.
{"material": "amorphous Sn₀.₈La₀.₂O₁.₉ on 4H-SiC", "family": "amorphous insulators on GaN and silicon carbide", "design": {"channel": "4H-SiC", "host": "Sn", "guest": "La", "share": 0.2, "nitrogen": 0}, "what": "one cell of amorphous Sn₀.₈La₀.₂O₁.₉", "formula": "La8Sn32O76", "method": "Quenched from the melt with the learned potential PET-MAD, which also gave the vibrations, and relaxed with its cell in r²SCAN (our DFT code). The gap with vibrations is from one snapshot, so its difference from the gap at rest is noisy. A gap is at Γ. It passes over one filled level for every 20 anions, and up to as many empty ones that are spread over fewer than ten atoms. The optical permittivity is from r²SCAN in VASP.", "check_against_measurements": {"summary": "Barriers for holes were compared with 18 photoemission values from three groups, mostly of simple oxides on GaN. A change of insulator within one group's values was 0.63 eV off, against 1.03 eV for predicting no change, but among the metal oxides alone it was hardly better than predicting no change. Barriers for electrons failed the same check (1.6 eV off, no better than no change), and oxynitrides, the interface's own dipole and the other properties are unchecked.", "properties": {"barrier for holes": {"bar": "missed, with an error in a change of 0.63 eV, where 0.5 was allowed and predicting no change gives 1.03", "least_change_taken_as_resolved": "0.65 eV"}}, "failed": {"barrier for electrons": "an error in a change of 1.63 eV, against a bar of 0.50 and 1.60 for predicting no change"}}, "known_limit": "Against 12 measured cases on GaN and SiC, ten of this method's conduction edges were within about 0.8 eV, as often high as low. MgO's was about 3 eV too low, and that of an oxide of Al and Ti 1.5 eV too high. So a change in the barrier for electrons between insulators was no better than predicting none.", "caveats": ["By our own rule, a cell is partly crystallised if its cations' strongest Bragg peak is over half a perfect crystal's. Glassy ones have 0.15 to 0.4 of it, and some lie between.", "The hybrid's gaps of these glasses can miss those of real films by about 2 eV either way. Silica's is 9.9 eV against a measured 8.9 (Afanas'ev and Stesmans, 2000), and MgO's barriers on GaN are 2.3 eV for holes and 0.1 for electrons, against a measured 1.2 and 2.8 (Supardan and colleagues, 2019)."], "quench_ps": 14.1, "partly_crystallised": false, "density_g_cm3": 6.158, "optical_permittivity_zz": 3.934, "gap_ev": {"r2scan": 1.897, "hse06": 2.883, "dielectric_dependent_pbe0": 3.657, "dielectric_dependent_pbe0_with_vibrations": 3.548}, "cations": {"La": {"anions_around": 7.375, "median_bond_angstrom": 2.497}, "Sn": {"anions_around": 5.75, "median_bond_angstrom": 2.063}}, "largest_force_left_ev_angstrom": 0.043, "structure_from_learned_potential": {"lattice_angstrom": [[11.834, 0.0, 0.0], [0.0, 11.834, 0.0], [0.0, 0.0, 11.834]], "sites_fractional": [["O", 0.351, 0.7184, 0.5153], ["O", 0.8737, 0.258, 0.966], ["O", 0.4239, 0.3011, 0.8223], ["O", 0.929, 0.1263, 0.6338], ["Sn", 0.4338, 0.4375, 0.6086], ["Sn", 0.6563, 0.5599, 0.141], ["La", 0.9951, 0.7546, 0.7411], ["Sn", 0.1345, 0.0412, 0.8883], ["O", 0.0108, 0.9517, 0.5291], ["O", 0.7889, 0.5128, 0.5467], ["O", 0.099, 0.7198, 0.554], ["Sn", 0.3758, 0.6895, 0.0967], ["O", 0.6343, 0.1753, 0.9019], ["O", 0.7524, 0.8859, 0.4792], ["La", 0.0137, 0.8627, 0.0948], ["Sn", 0.8461, 0.011, 0.5361], ["La", 0.8138, 0.297, 0.5838], ["O", 0.0021, 0.3332, 0.5364], ["O", 0.2879, 0.931, 0.8925], ["Sn", 0.8009, 0.4146, 0.9475], ["O", 0.4894, 0.5605, 0.0821], ["Sn", 0.7198, 0.896, 0.1115], ["O", 0.1981, 0.0404, 0.0683], ["Sn", 0.1154, 0.3999, 0.6375], ["O", 0.2114, 0.7478, 0.7433], ["O", 0.8173, 0.1474, 0.4382], ["Sn", 0.5197, 0.7245, 0.5207], ["O", 0.1597, 0.3934, 0.7999], ["O", 0.6213, 0.6599, 0.6514], ["O", 0.6978, 0.345, 0.421], ["O", 0.1978, 0.0438, 0.7122], ["O", 0.5892, 0.4048, 0.6883], ["O", 0.9748, 0.0447, 0.9989], ["Sn", 0.326, 0.8107, 0.355], ["O", 0.6729, 0.4128, 0.0525], ["O", 0.8183, 0.85, 0.9775], ["O", 0.2612, 0.1937, 0.2392], ["O", 0.9714, 0.449, 0.9278], ["O", 0.7608, 0.0731, 0.0748], ["Sn", 0.3132, 0.1904, 0.737], ["Sn", 0.7786, 0.7741, 0.3426], ["Sn", 0.6695, 0.5144, 0.4068], ["O", 0.4509, 0.8287, 0.0112], ["Sn", 0.2094, 0.7674, 0.9115], ["O", 0.079, 0.9185, 0.2717], ["O", 0.2341, 0.1832, 0.8924], ["O", 0.4269, 0.2688, 0.6102], ["O", 0.5707, 0.9867, 0.1246], ["Sn", 0.093, 0.1049, 0.5912], ["O", 0.3864, 0.5648, 0.7108], ["Sn", 0.2663, 0.2083, 0.0676], ["Sn", 0.5881, 0.1461, 0.06], ["Sn", 0.7074, 0.5332, 0.7186], ["O", 0.2345, 0.8086, 0.0799], ["O", 0.0607, 0.6775, 0.9315], ["O", 0.5755, 0.4848, 0.2707], ["O", 0.9377, 0.7362, 0.3913], ["O", 0.3515, 0.3517, 0.055], ["Sn", 0.1306, 0.5715, 0.2666], ["La", 0.4369, 0.4816, 0.9063], ["O", 0.6573, 0.6868, 0.4336], ["Sn", 0.9461, 0.6058, 0.5141], ["O", 0.1842, 0.7153, 0.3464], ["Sn", 0.2458, 0.6399, 0.6217], ["O", 0.0226, 0.1614, 0.8196], ["O", 0.8523, 0.864, 0.2136], ["O", 0.5841, 0.2391, 0.1953], ["O", 0.0396, 0.4581, 0.167], ["Sn", 0.7257, 0.7082, 0.924], ["O", 0.2138, 0.4313, 0.3254], ["O", 0.658, 0.7233, 0.078], ["O", 0.0288, 0.5476, 0.6564], ["Sn", 0.1716, 0.0591, 0.2955], ["Sn", 0.7192, 0.8048, 0.6623], ["O", 0.7985, 0.4023, 0.7783], ["O", 0.2657, 0.5729, 0.1579], ["La", 0.3843, 0.4251, 0.2315], ["O", 0.0322, 0.6802, 0.1682], ["O", 0.841, 0.2625, 0.2228], ["O", 0.4508, 0.0863, 0.747], ["O", 0.2267, 0.9306, 0.4259], ["Sn", 0.059, 0.3054, 0.901], ["La", 0.05, 0.3178, 0.3295], ["Sn", 0.922, 0.165, 0.1082], ["La", 0.4649, 0.8937, 0.7964], ["Sn", 0.7066, 0.2118, 0.3145], ["Sn", 0.0773, 0.8334, 0.4211], ["O", 0.0965, 0.2573, 0.0551], ["O", 0.8222, 0.9357, 0.6974], ["O", 0.0723, 0.8851, 0.8802], ["O", 0.4151, 0.1114, 0.0374], ["Sn", 0.9975, 0.5685, 0.0474], ["O", 0.8145, 0.665, 0.7865], ["O", 0.5082, 0.5313, 0.4885], ["Sn", 0.5316, 0.9645, 0.2978], ["O", 0.0157, 0.519, 0.3925], ["O", 0.6463, 0.8272, 0.827], ["O", 0.3626, 0.9565, 0.2399], ["O", 0.6055, 0.0889, 0.3723], ["O", 0.7652, 0.6021, 0.275], ["La", 0.8251, 0.0806, 0.8495], ["O", 0.6461, 0.8467, 0.2628], ["O", 0.865, 0.7309, 0.5968], ["O", 0.4223, 0.7208, 0.2545], ["O", 0.4719, 0.868, 0.4227], ["Sn", 0.3473, 0.9515, 0.0636], ["O", 0.3275, 0.648, 0.9335], ["O", 0.1269, 0.1477, 0.4337], ["Sn", 0.5593, 0.2259, 0.7468], ["O", 0.0262, 0.1358, 0.2356], ["O", 0.557, 0.857, 0.6236], ["O", 0.6348, 0.5638, 0.874], ["O", 0.251, 0.4775, 0.566], ["O", 0.8244, 0.5796, 0.0206], ["O", 0.1914, 0.2448, 0.6313], ["O", 0.7035, 0.1672, 0.69]]}, "structure_after_r2scan": {"lattice_angstrom": [[11.613, 0.006, 0.053], [0.006, 11.736, 0.273], [0.053, 0.273, 12.127]], "sites_fractional": [["O", 0.352, 0.714, 0.5158], ["O", 0.8675, 0.2601, 0.9653], ["O", 0.4133, 0.3176, 0.8033], ["O", 0.9367, 0.1229, 0.6243], ["Sn", 0.4352, 0.4345, 0.6208], ["Sn", 0.657, 0.5603, 0.1506], ["La", 0.9989, 0.7595, 0.7351], ["Sn", 0.1331, 0.0414, 0.8832], ["O", 0.0165, 0.9485, 0.5272], ["O", 0.7901, 0.5084, 0.5469], ["O", 0.1035, 0.7213, 0.5551], ["Sn", 0.3808, 0.6891, 0.0965], ["O", 0.6299, 0.2055, 0.9109], ["O", 0.7568, 0.89, 0.472], ["La", 0.0206, 0.866, 0.1002], ["Sn", 0.8496, 0.0075, 0.5369], ["La", 0.8083, 0.2896, 0.5849], ["O", 0.9971, 0.3318, 0.5333], ["O", 0.2846, 0.9311, 0.8914], ["Sn", 0.7896, 0.4238, 0.947], ["O", 0.4951, 0.5587, 0.0793], ["Sn", 0.7126, 0.8968, 0.1116], ["O", 0.1963, 0.0392, 0.0606], ["Sn", 0.1115, 0.3963, 0.63], ["O", 0.2172, 0.7487, 0.7452], ["O", 0.8119, 0.1481, 0.441], ["Sn", 0.5229, 0.7218, 0.5267], ["O", 0.1427, 0.3845, 0.7902], ["O", 0.6229, 0.6533, 0.659], ["O", 0.7012, 0.3464, 0.4171], ["O", 0.2008, 0.0425, 0.7079], ["O", 0.6006, 0.4002, 0.6886], ["O", 0.9707, 0.0452, 0.0066], ["Sn", 0.329, 0.8039, 0.3543], ["O", 0.6899, 0.4122, 0.0779], ["O", 0.805, 0.8657, 0.972], ["O", 0.2703, 0.1963, 0.2216], ["O", 0.9644, 0.4558, 0.9361], ["O", 0.7525, 0.0764, 0.0746], ["Sn", 0.3133, 0.1909, 0.7309], ["Sn", 0.7787, 0.7794, 0.344], ["Sn", 0.6647, 0.5156, 0.4089], ["O", 0.455, 0.8337, 0.0073], ["Sn", 0.207, 0.7677, 0.9123], ["O", 0.0813, 0.9226, 0.2724], ["O", 0.2353, 0.1804, 0.8827], ["O", 0.4367, 0.2647, 0.6078], ["O", 0.5596, 0.9903, 0.1274], ["Sn", 0.1018, 0.1009, 0.5807], ["O", 0.3883, 0.5661, 0.7144], ["Sn", 0.2606, 0.2094, 0.053], ["Sn", 0.5849, 0.1549, 0.0639], ["Sn", 0.7211, 0.5281, 0.7163], ["O", 0.2358, 0.8067, 0.077], ["O", 0.0623, 0.6742, 0.9325], ["O", 0.5646, 0.4894, 0.279], ["O", 0.9387, 0.7385, 0.3933], ["O", 0.3485, 0.3545, 0.0432], ["Sn", 0.1336, 0.568, 0.2689], ["La", 0.435, 0.4828, 0.9092], ["O", 0.6611, 0.6873, 0.4387], ["Sn", 0.9459, 0.6049, 0.5138], ["O", 0.1849, 0.7119, 0.3458], ["Sn", 0.2465, 0.6391, 0.6273], ["O", 0.0117, 0.1563, 0.8196], ["O", 0.8514, 0.8603, 0.2064], ["O", 0.5742, 0.2417, 0.1976], ["O", 0.0404, 0.4539, 0.1719], ["Sn", 0.7295, 0.7118, 0.9304], ["O", 0.2135, 0.4214, 0.3276], ["O", 0.6544, 0.7262, 0.0798], ["O", 0.0284, 0.5447, 0.6525], ["Sn", 0.1826, 0.0606, 0.2903], ["Sn", 0.7193, 0.7984, 0.6716], ["O", 0.8154, 0.399, 0.7798], ["O", 0.2734, 0.5689, 0.1648], ["La", 0.3818, 0.401, 0.2283], ["O", 0.0358, 0.6768, 0.1674], ["O", 0.8388, 0.2551, 0.2224], ["O", 0.4538, 0.0891, 0.7603], ["O", 0.2324, 0.9262, 0.4239], ["Sn", 0.0341, 0.3066, 0.8924], ["La", 0.0383, 0.3159, 0.3332], ["Sn", 0.9258, 0.1691, 0.1076], ["La", 0.4547, 0.889, 0.7906], ["Sn", 0.7012, 0.2142, 0.3161], ["Sn", 0.0812, 0.8335, 0.4203], ["O", 0.0903, 0.258, 0.04], ["O", 0.8232, 0.931, 0.6961], ["O", 0.0642, 0.8872, 0.8772], ["O", 0.4139, 0.1169, 0.0291], ["Sn", 0.9978, 0.5671, 0.0528], ["O", 0.8149, 0.675, 0.7909], ["O", 0.5119, 0.5321, 0.5006], ["Sn", 0.5261, 0.9683, 0.2966], ["O", 0.0178, 0.5209, 0.395], ["O", 0.6361, 0.8159, 0.827], ["O", 0.3527, 0.9628, 0.2376], ["O", 0.5938, 0.0922, 0.3722], ["O", 0.7629, 0.6034, 0.28], ["La", 0.8209, 0.0717, 0.8614], ["O", 0.6454, 0.8528, 0.2645], ["O", 0.864, 0.7254, 0.599], ["O", 0.4285, 0.7363, 0.2437], ["O", 0.4737, 0.8639, 0.4204], ["Sn", 0.3504, 0.9532, 0.0616], ["O", 0.3321, 0.6524, 0.936], ["O", 0.1403, 0.1466, 0.4261], ["Sn", 0.561, 0.2304, 0.7545], ["O", 0.0342, 0.1417, 0.2324], ["O", 0.5578, 0.8536, 0.623], ["O", 0.6568, 0.5402, 0.879], ["O", 0.2551, 0.4777, 0.5728], ["O", 0.8251, 0.5918, 0.027], ["O", 0.1947, 0.2447, 0.6207], ["O", 0.7061, 0.1607, 0.706]]}, "run_times": ["r²SCAN and HSE06 on the channel's crystal in our DFT code (8 atoms): 8 s on 16 vCPUs (Intel Xeon).", "melt, quench and vibrations of the glass with PET-MAD, 6 runs (116 atoms): 1,493 to 1,889 s each on 4 vCPUs (AMD EPYC, Intel Xeon).", "r²SCAN relaxation of the glass in our DFT code, 6 runs (116 atoms): 153 to 797 s each on 16 vCPUs (AMD EPYC, Intel Xeon).", "levels of the glass in our DFT code, once with HSE06 and twice with dielectric-dependent PBE0, 6 runs (116 atoms): 384 to 1,039 s each on 16 vCPUs (AMD EPYC, Intel Xeon).", "melt and quench of the insulator on the channel with PET-MAD, 10 runs (267 atoms): 679 to 1,746 s each on 16 vCPUs (AMD EPYC, Intel Xeon).", "r²SCAN relaxation of the stack in our DFT code, 10 runs (363 atoms): 185 to 957 s each on 16 vCPUs (AMD EPYC, Intel Xeon)."]}